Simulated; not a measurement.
{"formula": "Sc3FeSn3", "space_group": "C2/m", "property": "orbital make-up of the electronic states", "method": {"name": "r²SCAN, with Löwdin's projections of the states", "program": "our DFT code", "known_error": "In our tests on 61 crystals, our DFT code and VASP agreed within 0.05 eV on a centre and 1 point on a share nine times in ten, but another choice of orbitals often changes a share by 10 to 60% of itself, and typically moves a centre by 0.1 eV, or by 0.3 for an early metal's d and 0.7 for a metal's p."}, "notes": ["Our DFT code projects the states on free atoms' orbitals, made orthogonal by Löwdin's method, and our own script averages over energy, so counts and shares are approximate.", "A shell's centre is the mean energy of the middle 80% of its filled states, over all its element's atoms, and its marks are the means around their 10% and 90% points. Its count includes its share of the bonds, so a formally empty shell has one too.", "Energies are from the Fermi level, and states are counted down to −12 eV, or −17 for Sc 3d, Sn 5s and Sn 5p. A shell may have gaps between its marks, so its centre is a mean and needn't be a level. Weight in a distant band can pull a mark far out, and the centre too.", "Densities of states are of both spins, and are converged to about 5%, except beside narrow peaks and in dips. Those at the Fermi level are averaged over about 0.1 eV, so beside a steep edge they take in its tail.", "The rest of the states lies in shells that aren't named, such as most elements' outer s, or in no orbital, as between the atoms. Most metals' empty p shells aren't projected on, so their neighbours' counts and shares take in part of that weight.", "The d shell of Sc is wide enough to take in part of the neighbours' states, so its weight in the filled states and at the Fermi level can be too high.", "These states are calculated without spin–orbit coupling, which would split Sn 5p.", "The remaining notes are on the crystal's structure and ground state.", "r²SCAN puts the magnetic metals Cr, Fe and Co too low in energy beside many of their compounds, so one that has been made can seem unstable, most of all where that element is among its competing phases.", "r²SCAN can give a metal moments that are too large, or that the real one lacks, and can choose the wrong order."], "caution": "The crystal's structure or ground state is in some doubt; see the notes after the results.", "structure": {"cell": {"a": 10.774, "b": 4.285, "c": 14.131, "beta": 108.95}, "sites": [["Sc", "4i", 0.0396, 0, 0.3865], ["Sc", "4i", 0.087, 0, 0.9177], ["Sc", "4i", 0.2379, 0, 0.2248], ["Fe", "4i", 0.2721, 0, 0.595], ["Sn", "4i", 0.3619, 0, 0.4429], ["Sn", "4i", 0.3606, 0, 0.927], ["Sn", "4i", 0.4725, 0, 0.762]], "relaxed_in": "r²SCAN", "starting_structure": "a guess, made by putting other elements into a known structure and scaling its cell"}, "values": {"filled_shells": {"Sc 3d": {"electrons_per_atom": 1.9, "centre_eV": -1.55, "lower_mark_eV": -5.2, "upper_mark_eV": -0.2}, "Fe 3d": {"electrons_per_atom": 6.8, "centre_eV": -2.37, "lower_mark_eV": -3.8, "upper_mark_eV": -0.5}, "Sn 5s": {"electrons_per_atom": 1.4, "centre_eV": -7.82, "lower_mark_eV": -9.6, "upper_mark_eV": -4.3}, "Sn 5p": {"electrons_per_atom": 3.2, "centre_eV": -2.72, "lower_mark_eV": -5.5, "upper_mark_eV": -1.0}}, "states_at_the_fermi_level_per_eV_per_atom": 0.54, "mean_states_per_eV_per_atom_in_ranges_from_the_fermi_level": {"−1.5 to 0 eV": 0.7, "−0.3 to 0 eV": 0.68, "0 to 0.3 eV": 0.45, "0 to 1.5 eV": 0.69}, "shares_at_the_fermi_level_percent": {"Sc 3d": 57, "Fe 3d": 21, "Sn 5p": 15, "Sn 5s": 1, "the rest": 6}, "states_at_the_fermi_level_per_eV_per_atom_of_its_element": {"Sc 3d": 0.72, "Fe 3d": 0.78, "Sn 5s": 0.009, "Sn 5p": 0.19}}, "ground_state": {"method": "r²SCAN", "program": "our DFT code", "energy_above_hull_meV_per_atom": 109, "magnetic_order": "antiferromagnetic", "kind_of_order_is_decided_in_this_method": false}, "notes_on_the_results": {"notes": ["Within 1.5 eV of the Fermi level the density of states, per eV and atom and averaged over about 0.1 eV, is highest (1.04) at the upper end of that range. Within 1.5 eV of the Fermi level it is lowest (0.41) at +0.15 eV.", "The remaining notes are on the crystal's structure and ground state.", "The magnetic order is undecided, since the lowest states are too close to rank with confidence."]}, "run_times": {"this_property": ["Our DFT code, r²SCAN single point with density of states (28 atoms, 105 k-points, 540-point k-mesh for the density of states, spin-polarised): 33 min on 16 vCPUs (Intel Xeon)."]}}